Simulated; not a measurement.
{"formula": "Li2MgTiO4", "space_group": "I-4m2", "property": "relaxed structure and formation energy", "method": {"name": "r²SCAN", "program": "dft", "known_error": "On oxides and halides in our tests, it missed measured formation enthalpies by 0.07 eV per atom and volumes by 1% on average. Its competing phases and elements may have used any of our builds. Put on one zero, their energies agreed within 0.13 meV per atom in nine of ten, but about one magnetic run in fifty ended in another state."}, "notes": ["A learned potential took the relaxation's first steps, and DFT finished it. No distortion of lower symmetry was looked for, except any that an order of spins or orbitals brings, so the crystal may be unstable against one.", "The hull is built from a list of measured and predicted phases of these elements, in the same method. Most of those were relaxed by a learned potential and then loosely by DFT, which in a few left the potential's cell as it was.", "In our tests the cohesive energies of 22 transition metals missed by 0.4 eV per atom on average, and a compound carries its elements' errors in proportion.", "A label such as Li1 counts that element's sites, in the structure's order.", "The formation energy is relative to bcc Li, hcp Mg, ω-Ti (lower in r²SCAN than its usual form) and O₂ molecules.", "Our list of phases has no other structure of this formula, so none was compared.", "The gap in r²SCAN is typically 20 to 30% too narrow, by our tests."], "values": {"formation_energy_eV_per_atom": -2.869, "energy_above_hull_meV_per_atom": 28, "cohesive_energy_eV_per_atom": 5.48, "band_gap_eV": 2.31, "gap_is_direct": false, "least_direct_gap_eV": 2.35, "density_g_per_cm3": 3.51, "volume_Å3_per_atom": 8.86, "magnetic_order": "none", "dimensions_of_bonding": 3, "is_polar": false, "nearest_neighbours_Å": {"Ti–O": 1.91, "Li–O": 2.02, "Mg–O": 2.03}, "neighbours": {"Li1": "6 O (4 at 2.03 and 2 at 2.25 Å) [LiO₆ octahedron, uneven bonds, angles 82 to 98°]", "Li2": "6 O (4 at 2.02 and 2 at 2.45 Å) [LiO₆ octahedron, uneven bonds]", "Mg": "6 O (4 at 2.03 and 2 at 2.11 Å) [MgO₆ octahedron, angles 82 to 98°]", "Ti": "6 O (2 at 1.91 and 4 at 2.02 Å) [TiO₆ octahedron]", "O1": "3 Li (2 at 2.02 and 1 at 2.25 Å), 2 Ti at 2.02 Å and 1 Mg at 2.11 Å", "O2": "1 Ti at 1.91 Å, 3 Li (2 at 2.03 and 1 at 2.45 Å) and 2 Mg at 2.03 Å"}, "shortest_distances_of_other_pairs_Å": {"Li–Mg": 2.85, "Li–Ti": 2.85, "Li–Li": 2.97, "Mg–Ti": 2.97}, "lowest_mixture_of_other_formulas": [{"formula": "Li2TiO3", "space_group": "C2/c", "share_of_atoms": 0.75, "formation_energy_eV_per_atom": -2.871, "structure_is_from": "the Materials Project"}, {"formula": "MgO", "space_group": "Fm-3m", "share_of_atoms": 0.25, "formation_energy_eV_per_atom": -2.973, "structure_is_from": "the Materials Project"}], "energy_above_that_mixture_meV_per_atom": 28}, "structure": {"cell": {"a": 4.033, "c": 8.719}, "sites": [["Li", "2a", 0, 0, 0], ["Li", "2c", 0, 0.5, 0.25], ["Mg", "2b", 0, 0, 0.5], ["Ti", "2d", 0, 0.5, 0.75], ["O", "4e", 0, 0, 0.2585], ["O", "4f", 0, 0.5, 0.5306]], "relaxed_in": "r²SCAN", "before_relaxation": {"source": "a calculated one, made by putting other elements into a structure from the Materials Project or the Crystallography Open Database and relaxing it with the learned potential PET-OMat", "space_group": "I-4m2", "cell": {"a": 4.065, "c": 8.907}, "sites": [["Li", "2a", 0, 0, 0], ["Li", "2c", 0, 0.5, 0.25], ["Mg", "2b", 0, 0, 0.5], ["Ti", "2d", 0, 0.5, 0.75], ["O", "4e", 0, 0, 0.2596], ["O", "4f", 0, 0.5, 0.5329]]}}, "notes_on_the_results": {"notes": ["Through its 6 O, Li1 shares edges with 4 Li, 4 Mg and 4 Ti, and corners with 4 Li (Li–O–Li 165°) and 2 Mg. Through its 6 O, Li2 shares edges with 4 Li, 4 Mg and 4 Ti, and corners with 4 Li (Li–O–Li 176°) and 2 Ti. Through its 6 O, Mg shares edges with 8 Li and 4 Ti, and corners with 2 Li and 4 Mg (Mg–O–Mg 165°). Through its 6 O, Ti shares edges with 8 Li and 4 Mg, and corners with 2 Li and 4 Ti (Ti–O–Ti 176°).", "No moments survive from a start with parallel spins.", "The band gap is indirect, from the zone-boundary point k = (0.5, 0.5, 0.5) to Γ. The least direct gap lies at Γ. Here k is in the reciprocal axes of the conventional cell."]}, "run_times": {"relaxation_and_ground_state": ["The learned potential PET-MAD, first guess at the structure, which DFT may not use (8 atoms): 13 s on 4 vCPUs (AMD EPYC).", "r²SCAN single point, 2 runs (8 atoms): 5 s (600 k-points) and 7 s (128 k-points, spin-polarised) on 4 vCPUs.", "r²SCAN relaxation (8 atoms, 128 k-points, 6 steps): 5 s on 4 vCPUs (AMD EPYC 9R45).", "r²SCAN single point with band energies, 2 runs (8 atoms, 128 k-points): 5 s (bands at 91 k-points) and 5 s (bands at 6 k-points) on 4 vCPUs (Intel Xeon 6975P-C).", "Together these used 2.7 vCPU-minutes."]}}